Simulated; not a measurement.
{"material": "amorphous SiO₂/largely crystalline HfO₂ with an oxide layer of Ac", "family": "dipole layers between amorphous silica and largely crystalline hafnia", "design": {"dopant": "Ac", "codopant": null, "share": 50}, "added_cations_1e14_per_cm2": {"Ac": 7.26}, "method": "Learned potentials made this structure. NEP89 quenched the two films, and PET-MAD relaxed them, and then, with every mass set to 25 u, melted the middle of the stack at 5000 K, held it at 3200 K for 4.5 ps, cooled it to 1400 K in 9 ps and then to 100 K, and relaxed it. r²SCAN at 500 eV (PAW, Γ point, dipole correction) then relaxed it for up to 12 steps, towards 0.12 eV/Å. Atoms tagged 0 stayed where the potentials put them, and those tagged 2 moved as one body. The undoped stacks' and crystalline oxides' values were calculated beforehand in the DFT code, with the same PAW files. A threshold shift is the vacuum step of a blank, which is the same stack with a layer of HfO₂, less this stack's.", "check_against_measurements": "This method missed its check: for six elements, differences between mean shifts were 0.32 V off, where 0.25 was allowed and predicting no change gives 0.44. That supports a large change's direction, and not its size. The other quantities are unchecked. No measured shift was compared for Ac.", "limits": "There is no silicon channel, gate metal or fixed charge, and the layer was put at the interface by hand. The potentials have no explicit long-range electrostatics. PET-MAD's energies favour large dipoles more than r²SCAN's do, so it probably exaggerates differences between layers. The slab's free faces can set its gap. The melt's height is fixed by an assumed volume for each oxide, which the added thickness mostly repeats.", "note": "This is one small glass. Its step scatters from glass to glass by 0.6 to 1.2 V, depending on the layer, so only the mean of many is a prediction. A state's shares are as the DFT code divides it among the atoms, and another division would give other shares.", "zero_of_the_shifts": "The blank only adds HfO₂ to HfO₂, which should shift nothing, yet its vacuum step lies 0.26 ± 0.05 V from that of the stack with no layer, for an unknown cause. So the zero of these shifts is unsure by about that much, and those from the blank were mostly more negative than the measured ones.", "threshold_shift_of_all_cells_V": {"mean": -0.705, "standard_error": 0.076, "cells": 128, "mean_from_the_stack_with_no_layer": -0.44}, "r2SCAN": {"vacuum_step_hafnia_less_silica_eV": -0.445, "slab_gap_eV": 3.717, "highest_filled_state_shares": {"O": 0.94, "Si": 0.01, "Hf": 0.01, "Ac": 0.04}, "lowest_empty_state_shares": {"O": 0.62, "Si": 0.36, "Hf": 0.0, "Ac": 0.01}, "threshold_shift_V": -1.199, "largest_force_left_eV_per_angstrom": 0.183, "dopants": {"Ac": {"effective_coordination_number": 6.16, "oxygen_bond_angstrom": 2.574, "share_of_its_oxygens_on_Si": 0.43, "share_of_its_oxygens_on_Hf": 0.62}}, "Si_O_Si_bridges": 42, "oxygens_on_one_Si": 13, "O_O_bonds": 0}, "structure_from_the_learned_potentials": {"cell_angstrom": [10.5, 10.5, 30.0], "elements": "O Si Si O O Si Si O O Si O O Si O O O O O Si O O O O O O O O O Si O O Si O O O Si Si O O O Si O O O Si O O Si O O Si Si Si O Si O O O O Si O O Si Si Si O Si Si O O O O O O Hf O Hf Hf O O O O Hf Hf O Hf O O O O O O Hf Hf O O Hf Hf O O Hf O O Hf Hf O O O O Hf Hf O O Hf O O Hf O O O O O Hf O O Hf O Hf O Hf O O O O Hf O O O Hf O O O O Hf Ac Ac O O O O O Ac O Ac Ac Ac O O Ac O O Ac O O", "tags": "01110100000101101000111101010101000000001111011110100011100101011101100111221122212122111222121122112212222111121121112212121211122222121122112111111111111111111111", "positions_angstrom": [[0.079, 10.281, 7.727], [1.045, 9.318, 11.798], [8.833, 9.212, 11.411], [0.977, 3.588, 9.868], [1.404, 2.57, 7.523], [5.936, 3.556, 8.984], [5.028, 10.358, 7.091], [2.867, 2.865, 5.413], [10.083, 4.404, 7.747], [9.795, 4.608, 6.135], [2.537, 8.238, 8.495], [9.17, 7.623, 11.582], [1.362, 2.436, 5.902], [3.628, 8.009, 14.899], [3.51, 1.906, 12.881], [9.0, 10.304, 5.568], [8.685, 9.505, 9.816], [5.268, 10.115, 8.67], [1.043, 3.939, 8.323], [8.203, 4.44, 5.784], [1.131, 1.877, 11.7], [5.716, 8.211, 13.191], [9.397, 3.169, 11.382], [0.937, 9.12, 10.179], [4.459, 1.349, 6.788], [5.409, 10.326, 11.307], [0.972, 0.906, 5.511], [3.299, 0.895, 10.315], [0.024, 10.211, 6.089], [0.819, 6.589, 10.272], [4.045, 9.175, 6.558], [2.639, 1.21, 11.767], [6.815, 3.069, 7.567], [0.403, 8.743, 5.568], [2.076, 5.134, 7.928], [9.358, 0.05, 8.779], [3.682, 5.298, 8.15], [0.218, 3.483, 5.375], [10.279, 6.094, 5.685], [7.656, 1.917, 5.448], [6.031, 9.775, 12.727], [7.057, 2.61, 17.398], [10.089, 10.032, 12.121], [4.553, 2.39, 15.714], [0.621, 7.326, 6.308], [10.205, 5.619, 12.772], [1.105, 7.874, 12.499], [7.754, 3.455, 11.41], [5.401, 2.118, 9.599], [2.228, 7.192, 6.098], [7.854, 3.397, 16.187], [4.264, 2.882, 6.259], [7.805, 0.562, 6.313], [8.265, 0.832, 7.858], [0.092, 2.443, 10.58], [7.203, 3.912, 9.962], [4.826, 4.885, 9.403], [6.435, 10.212, 6.309], [4.238, 3.925, 7.516], [5.019, 7.338, 14.468], [4.31, 6.599, 7.396], [5.173, 5.804, 14.011], [3.308, 7.849, 7.106], [0.129, 6.752, 11.778], [1.118, 7.809, 9.187], [10.0, 1.243, 9.716], [7.058, 3.302, 5.996], [4.898, 0.614, 9.961], [5.702, 0.171, 14.015], [5.545, 3.432, 5.379], [0.199, 7.421, 7.893], [7.142, 2.141, 12.084], [3.329, 9.019, 19.454], [8.626, 5.012, 18.101], [4.219, 3.824, 23.1], [0.337, 3.827, 24.574], [8.773, 9.139, 19.91], [4.845, 3.151, 17.502], [5.635, 5.579, 22.617], [3.105, 5.574, 22.812], [2.779, 0.323, 24.622], [6.063, 7.479, 15.804], [6.883, 2.073, 24.2], [3.377, 2.138, 20.139], [8.356, 5.575, 22.812], [6.884, 9.073, 24.2], [4.467, 9.969, 16.835], [9.324, 3.608, 20.89], [7.372, 2.525, 14.869], [8.028, 7.323, 24.624], [5.588, 3.827, 24.572], [5.632, 2.077, 22.614], [0.201, 2.038, 20.453], [1.634, 9.072, 24.201], [2.977, 2.931, 18.234], [9.476, 3.241, 16.048], [1.634, 5.573, 24.202], [4.22, 7.324, 23.101], [4.324, 3.834, 20.919], [0.318, 5.509, 19.603], [1.634, 2.073, 24.2], [0.338, 0.327, 24.573], [1.792, 0.763, 20.434], [9.471, 3.824, 23.1], [9.47, 7.326, 23.1], [0.337, 7.329, 24.576], [0.383, 2.078, 22.616], [5.763, 7.41, 18.79], [9.394, 0.437, 20.899], [8.839, 5.589, 20.047], [5.159, 5.665, 19.983], [3.106, 9.073, 22.812], [1.91, 7.344, 21.295], [7.2, 6.405, 17.341], [8.029, 0.323, 24.622], [3.194, 5.763, 19.278], [1.91, 5.485, 20.768], [5.158, 1.93, 19.045], [2.778, 7.321, 24.624], [3.105, 2.076, 22.811], [1.716, 3.382, 20.582], [8.356, 9.075, 22.812], [10.2, 7.99, 17.365], [2.78, 3.823, 24.625], [0.975, 9.491, 16.708], [9.469, 0.325, 23.099], [4.376, 0.392, 21.013], [10.352, 0.647, 16.878], [6.914, 9.946, 19.884], [4.219, 0.325, 23.099], [5.587, 0.328, 24.573], [0.385, 5.579, 22.617], [8.356, 2.075, 22.81], [5.587, 7.327, 24.575], [1.713, 9.146, 20.651], [0.384, 9.077, 22.616], [4.665, 7.292, 21.079], [8.493, 7.432, 18.655], [6.884, 5.573, 24.201], [5.634, 9.077, 22.617], [9.036, 7.394, 21.034], [5.476, 5.034, 17.894], [8.03, 3.823, 24.624], [5.165, 9.097, 20.373], [0.663, 4.292, 17.533], [5.447, 3.292, 13.577], [8.969, 0.331, 15.474], [6.962, 4.792, 20.247], [7.635, 9.612, 12.378], [7.349, 4.914, 15.812], [2.235, 10.214, 12.399], [3.148, 0.261, 15.086], [8.947, 9.909, 17.942], [9.494, 1.87, 13.837], [8.036, 6.402, 13.86], [3.494, 7.708, 17.403], [8.793, 7.286, 16.093], [7.462, 4.622, 12.492], [6.716, 0.058, 16.461], [10.426, 2.005, 18.46], [1.115, 6.66, 17.111], [7.059, 2.259, 20.428], [0.305, 8.767, 19.346], [1.001, 1.482, 15.436]]}, "structure_after_r2SCAN": {"cell_angstrom": [10.5, 10.5, 30.0], "elements": "O Si Si O O Si Si O O Si O O Si O O O O O Si O O O O O O O O O Si O O Si O O O Si Si O O O Si O O O Si O O Si O O Si Si Si O Si O O O O Si O O Si Si Si O Si Si O O O O O O Hf O Hf Hf O O O O Hf Hf O Hf O O O O O O Hf Hf O O Hf Hf O O Hf O O Hf Hf O O O O Hf Hf O O Hf O O Hf O O O O O Hf O O Hf O Hf O Hf O O O O Hf O O O Hf O O O O Hf Ac Ac O O O O O Ac O Ac Ac Ac O O Ac O O Ac O O", "tags": "01110100000101101000111101010101000000001111011110100011100101011101100111221122212122111222121122112212222111121121112212121211122222121122112111111111111111111111", "positions_angstrom": [[0.079, 10.281, 7.727], [1.028, 9.302, 11.763], [8.834, 9.19, 11.369], [0.994, 3.58, 9.857], [1.404, 2.57, 7.523], [5.924, 3.564, 8.977], [5.028, 10.358, 7.091], [2.867, 2.865, 5.413], [10.083, 4.404, 7.747], [9.795, 4.608, 6.135], [2.537, 8.238, 8.495], [9.192, 7.605, 11.482], [1.362, 2.436, 5.902], [3.475, 8.052, 14.568], [3.526, 1.901, 12.782], [9.0, 10.304, 5.568], [8.667, 9.498, 9.777], [5.268, 10.115, 8.67], [1.043, 3.939, 8.323], [8.203, 4.44, 5.784], [1.126, 1.86, 11.674], [5.619, 8.136, 12.916], [9.392, 3.184, 11.315], [0.916, 9.115, 10.138], [4.459, 1.349, 6.788], [5.378, 10.329, 11.233], [0.972, 0.906, 5.511], [3.261, 0.91, 10.223], [0.024, 10.211, 6.089], [0.861, 6.564, 10.247], [4.045, 9.175, 6.558], [2.632, 1.202, 11.699], [6.815, 3.069, 7.567], [0.403, 8.743, 5.568], [2.076, 5.134, 7.928], [9.358, 0.05, 8.779], [3.682, 5.298, 8.15], [0.218, 3.483, 5.375], [10.279, 6.094, 5.685], [7.656, 1.917, 5.448], [5.988, 9.714, 12.616], [6.913, 2.584, 17.393], [10.075, 10.013, 12.078], [4.474, 2.255, 15.598], [0.621, 7.326, 6.308], [10.186, 5.594, 12.716], [1.096, 7.862, 12.457], [7.749, 3.416, 11.358], [5.366, 2.134, 9.553], [2.228, 7.192, 6.098], [7.77, 3.554, 16.262], [4.264, 2.882, 6.259], [7.805, 0.562, 6.313], [8.265, 0.832, 7.858], [0.095, 2.437, 10.571], [7.198, 3.918, 9.92], [4.817, 4.901, 9.383], [6.435, 10.212, 6.309], [4.238, 3.925, 7.516], [4.827, 7.299, 14.152], [4.31, 6.599, 7.396], [4.884, 5.768, 13.703], [3.308, 7.849, 7.106], [0.136, 6.725, 11.746], [1.122, 7.797, 9.189], [10.007, 1.244, 9.691], [7.058, 3.302, 5.996], [4.865, 0.634, 9.926], [5.652, 0.058, 13.923], [5.545, 3.432, 5.379], [0.199, 7.421, 7.893], [7.17, 2.086, 12.02], [3.09, 8.814, 19.166], [8.217, 4.769, 17.652], [4.016, 3.639, 22.804], [0.135, 3.642, 24.279], [8.566, 8.929, 19.633], [4.77, 3.006, 17.351], [5.432, 5.394, 22.321], [2.902, 5.389, 22.516], [2.576, 0.138, 24.327], [5.848, 7.388, 15.507], [6.68, 1.888, 23.905], [3.203, 1.929, 19.883], [8.154, 5.389, 22.517], [6.681, 8.887, 23.905], [4.372, 9.833, 16.68], [9.128, 3.449, 20.598], [7.301, 2.42, 14.99], [7.826, 7.137, 24.328], [5.385, 3.642, 24.276], [5.429, 1.892, 22.319], [0.005, 1.859, 20.164], [1.431, 8.886, 23.906], [2.861, 2.707, 17.993], [9.361, 3.465, 15.805], [1.431, 5.388, 23.907], [4.018, 7.139, 22.806], [4.155, 3.631, 20.632], [0.056, 5.336, 19.183], [1.431, 1.888, 23.905], [0.135, 0.142, 24.278], [1.582, 0.573, 20.153], [9.268, 3.639, 22.805], [9.267, 7.14, 22.805], [0.134, 7.143, 24.281], [0.18, 1.893, 22.321], [5.531, 7.303, 18.515], [9.207, 0.238, 20.616], [8.581, 5.397, 19.665], [4.9, 5.498, 19.711], [2.903, 8.888, 22.517], [1.706, 7.158, 21.064], [6.886, 6.349, 17.028], [7.826, 0.138, 24.327], [2.942, 5.573, 19.045], [1.573, 5.33, 20.438], [4.976, 1.672, 18.825], [2.576, 7.136, 24.329], [2.902, 1.89, 22.516], [1.51, 3.214, 20.262], [8.153, 8.889, 22.516], [10.078, 7.656, 17.147], [2.577, 3.638, 24.33], [0.842, 9.158, 16.498], [9.267, 0.14, 22.803], [4.149, 0.171, 20.737], [10.273, 0.327, 16.715], [6.733, 9.768, 19.636], [4.016, 0.14, 22.804], [5.384, 0.143, 24.277], [0.182, 5.393, 22.322], [8.153, 1.89, 22.515], [5.384, 7.142, 24.28], [1.522, 8.952, 20.368], [0.181, 8.892, 22.321], [4.473, 7.13, 20.796], [8.276, 7.164, 18.4], [6.682, 5.388, 23.906], [5.432, 8.892, 22.322], [8.83, 7.149, 20.745], [5.172, 4.964, 17.622], [7.827, 3.638, 24.329], [4.956, 8.902, 20.012], [0.796, 3.941, 17.175], [5.465, 3.323, 13.596], [8.94, 0.197, 15.287], [6.726, 4.636, 19.924], [7.597, 9.532, 12.304], [6.965, 4.834, 15.527], [2.248, 10.191, 12.302], [3.102, 0.213, 14.941], [8.774, 9.684, 17.732], [9.373, 1.975, 13.842], [7.921, 6.468, 13.671], [3.299, 7.584, 17.044], [8.592, 7.169, 15.877], [7.44, 4.565, 12.44], [6.633, 0.118, 16.291], [10.211, 1.805, 18.198], [0.986, 6.382, 16.758], [6.886, 2.045, 20.161], [0.108, 8.514, 19.101], [0.917, 1.475, 15.513]]}, "run_times": ["melt and quench of 2 cells with the learned potential PET-MAD, 64 runs (164 atoms): 2,915 to 5,634 s each on 4 vCPUs (AMD EPYC, Intel Xeon).", "r²SCAN relaxation, 128 runs (164 atoms): 361 to 2,056 s each on 16 vCPUs (AMD EPYC, Intel Xeon).", "HSE06 single point, 4 runs (164 atoms): 862 to 1,192 s each on 16 vCPUs (AMD EPYC)."]}